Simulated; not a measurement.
{"formula": "C9H14N2O2S2", "space_group": "P-1", "property": "refractive index and optical absorption", "method": {"name": "r²SCAN+rVV10 by independent particles, moved to HSE06's gap, without excitons, local fields, phonons or spin–orbit coupling", "program": "dft", "known_error": "In our tests on three crystals of molecules or rare-gas atoms the refractive index was 6 to 9% too high, partly because their relaxed cells are denser than the measured ones."}, "notes": ["Local fields, which are strong in a molecule or a molecular ion, would lower the index most along its bonds, and can halve the birefringence, though they hardly changed a carbonate's.", "The onsets rest on HSE06's gap, which is too narrow in such crystals, and leave out excitons, which lower a real edge and so take back much of that error, or reverse it. In our two tests, that gap lay 0.3 and 0.4 eV above the measured edge of absorption.", "The remaining notes are on the crystal's structure and ground state.", "In a crystal of molecules, the gap in r²SCAN+rVV10 was typically 35 to 45% narrower than by G₀W₀ in our tests."], "values": {"refractive_index_at_long_wavelengths": 1.75, "electronic_permittivity": 3.06, "refractive_index_at_589_nm": 1.79, "refractive_index_at_589_nm_by_polarisation": {"at 7° from b": 1.65, "nearly perpendicular to the ab plane": 1.8, "at 3° from a": 1.92}, "birefringence_at_long_wavelengths": 0.236, "birefringence_at_589_nm": 0.274, "abbe_number": 23, "onset_of_direct_absorption_at_1_per_μm_eV": 4.0, "onset_above_band_gap_eV": 0.4, "onset_of_direct_absorption_at_10_per_μm_eV": 4.39, "direct_absorption_at_589_nm_per_μm": 0, "efficiency_of_an_ideal_solar_cell_0.5_μm_thick_by_direct_absorption_percent": 0.1}, "structure": {"cell": {"a": 6.455, "b": 7.035, "c": 12.569, "alpha": 101.91, "beta": 92.58, "gamma": 92.24}, "sites": [["C", "2i", 0.026, 0.4786, 0.2], ["C", "2i", 0.2828, 0.814, 0.649], ["C", "2i", 0.289, 0.9766, 0.7498], ["C", "2i", 0.2982, 0.2915, 0.2416], ["C", "2i", 0.3612, 0.1181, 0.2913], ["C", "2i", 0.377, 0.7138, 0.4263], ["C", "2i", 0.4123, 0.8802, 0.1238], ["C", "2i", 0.4346, 0.243, 0.9404], ["C", "2i", 0.4478, 0.2338, 0.4889], ["H", "2i", 0.0619, 0.4456, 0.1145], ["H", "2i", 0.0981, 0.6193, 0.2397], ["H", "2i", 0.141, 0.5236, 0.7917], ["H", "2i", 0.1722, 0.8393, 0.5864], ["H", "2i", 0.2001, 0.9373, 0.8145], ["H", "2i", 0.2307, 0.1098, 0.73], ["H", "2i", 0.2453, 0.6718, 0.667], ["H", "2i", 0.2236, 0.0405, 0.3115], ["H", "2i", 0.2743, 0.8353, 0.4307], ["H", "2i", 0.2816, 0.5901, 0.4406], ["H", "2i", 0.3124, 0.1516, 0.9653], ["H", "2i", 0.3601, 0.3348, 0.891], ["H", "2i", 0.4385, 0.6774, 0.3461], ["H", "2i", 0.4887, 0.6669, 0.9871], ["O", "2i", 0.0999, 0.3281, 0.2529], ["O", "2i", 0.4221, 0.3835, 0.2004], ["N", "2i", 0.496, 0.8177, 0.6138], ["N", "2i", 0.4892, -0.006, 0.2169], ["S", "2i", 0.163, 0.8799, 0.0824], ["S", "2i", 0.2002, 0.24, 0.5225]], "relaxed_in": "r²SCAN+rVV10", "starting_structure": "a measured one from the Crystallography Open Database"}, "ground_state": {"method": "r²SCAN+rVV10", "program": "dft", "energy_above_hull_meV_per_atom": 191, "magnetic_order": "none"}, "notes_on_the_results": {"notes": ["Every transition is moved up by 0.91 eV, which makes the least direct gap 3.62 eV, as in HSE06. The band gap in HSE06 is 3.60 eV, and without phonons nothing is absorbed between the two.", "The transition across r²SCAN+rVV10's least direct gap, at Γ, is forbidden or nearly so: its Kane energy 2|p|²/m is under 0.01 eV. The first transition at that point whose mean Kane energy is 1 eV or more lies 1.70 eV higher.", "Direct absorption that is under 1 per μm, but can still matter in a thick piece, begins at the least direct gap of 3.62 eV.", "Some polarisation reaches 1 per μm at 3.91 eV, and at 4.19 eV all of them do, a spread of 0.27 eV. The first polarisation lies at 49° from c and the last at 25° from b, 77° apart.", "Up to 11 eV, the mean ε₂, smoothed by 0.1 eV, has peaks of 3.4 at 5.0 eV, 0.77 at 5.8 eV and 2.5 at 7.5 eV."]}, "run_times": {"this_property": ["HSE06 single point with band energies (58 atoms, 18 k-points, bands at 6 k-points): 33 s on 32 vCPUs (Intel Xeon).", "r²SCAN+rVV10 single point with independent-particle optics (58 atoms, 36 k-points, 18-point k-mesh for the optics, 221 bands, k·p interpolation between the k-points): 36 s on 16 vCPUs (Intel Xeon).", "r²SCAN+rVV10 single point with independent-particle optics (58 atoms, 36 k-points, 1 k-point for the optics, 81 empty bands): 32 s on 16 vCPUs (Intel Xeon).", "Together these used 36 vCPU-minutes."]}}